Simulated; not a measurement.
{"formula": "SrIn2As2", "space_group": "P6_3/mmc", "property": "a first look at the mean thermal expansion and, from orthorhombic up, each axis's", "method": {"name": "quasi-harmonic phonons in a learned potential, starting from the crystal as relaxed in r²SCAN+rVV10", "program": "the learned potential PET-OMat", "settings": {"potential": "PET-OMat"}, "run_in": "PET-OMat", "by_quantity": ["bulk modulus: PET-OMat, Reuss's bound at 300 K, on a structure that the potential relaxed and DFT didn't", "Grüneisen parameter: PET-OMat, quasi-harmonic to first order, on a structure that the potential relaxed and DFT didn't, at 300 K", "heat capacity: PET-OMat, quasi-harmonic to first order, at constant pressure, on a structure that the potential relaxed and DFT didn't, at 300 K", "linear thermal expansion: PET-OMat, quasi-harmonic to first order, on a structure that the potential relaxed and DFT didn't, at 300 K; a mean over directions"], "in_general": "The potential, not DFT, relaxes the crystal, whose phonons are calculated with it pulled and pushed. Grüneisen's relation gives the expansion, at the volume of 0 K. A potential's phonons can change erratically with strain. Which axis expands most is often wrong. The potential gives the forces and stresses. Our own scripts relax the crystal and take its compliance and force constants by finite differences, phonopy interpolates those, and the scripts sum over the modes.", "caveats": ["This first-order formula was chosen here over the full quasi-harmonic one because it matched measured expansions better, and this crystal may have been among those compared."]}, "structure": {"cell": {"a": 4.229, "c": 18.13}, "sites": [["Sr", "2a", 0, 0, 0], ["In", "4f", "1/3", "2/3", 0.1733], ["As", "4f", "1/3", "2/3", 0.6087]], "relaxed_in": "r²SCAN+rVV10", "starting_structure": "a calculated one from the Materials Project"}, "values": {"mean_linear_thermal_expansion_at_300_K_by_a_learned_potential_in_10⁻⁶/K": 16.9, "mean_linear_thermal_expansion_from_300_to_1000_K_by_a_learned_potential_in_10⁻⁶/K": null, "mean_Grüneisen_parameter_at_300_K_by_a_learned_potential": 1.55, "thermal_pressure_coefficient_at_300_K_by_a_learned_potential_in_MPa/K": 2.11, "Reuss_bulk_modulus_at_300_K_by_a_learned_potential_in_GPa": "41.4 (and 41.8 at 0 K without vibrations)", "heat_capacity_at_constant_pressure_at_300_K_by_a_learned_potential_in_J/(K·mol_of_atoms)": 24.8, "thermal_expansion_along_a_at_300_K_by_a_learned_potential_in_10⁻⁶/K": 2.2, "thermal_expansion_along_b_at_300_K_by_a_learned_potential_in_10⁻⁶/K": 2.2, "thermal_expansion_along_c_at_300_K_by_a_learned_potential_in_10⁻⁶/K": 46.1}, "notes_on_the_results": {"notes": ["Thermal expansion, quasi-harmonic to first order, in the learned potential PET-OMat, which learned PBE. The potential itself relaxed the crystal, to 29.33 Å³ per atom, and every value here is for that structure, which DFT didn't relax. The phonons are on a dense mesh, with the crystal pulled and pushed a little. The axes are those of its cell in P6_3/mmc, with a = 4.31 and c = 18.23 Å. The values along them are very unsure: the length of our pulls alone can part two equivalent directions by 10 × 10⁻⁶/K, as it did when hcp Zr was treated as orthorhombic. It leaves out electrons, spins, defects, melting and other changes of phase, and any anharmonicity beyond the modes' shift with strain.", "At 300 K the mean linear coefficient is 16.9 × 10⁻⁶/K: 2.2 across c and 46.1 along c. The mean coefficient is 13.1 at 100 K, 16.1 at 200 K and 17.1 at 400 K. By 500 K its length along an axis has changed by over 1.7%, beyond which this first-order theory isn't trusted. At face value, and if the crystal stays solid, it gives an average of 17.3 from 300 to 1000 K, which isn't counted as a result. The modes and the stiffness are kept as at 0 K, so a real crystal's coefficient usually rises further when hot.", "At 300 K the coefficient is the mean Grüneisen parameter, 1.55, times the heat capacity, 1.36 J/(K cm³), over three times the bulk modulus, 41.6 GPa by Reuss's bound, all at the volume that zero-point motion gives at 0 K. The first two multiply to the thermal pressure coefficient, by which the pressure rises at fixed volume: 2.11 MPa/K.", "The lowest third of the modes, at 61 cm⁻¹ on average and with 60% of their kinetic energy on In, have a Grüneisen parameter of 0.96, and add 3.6 × 10⁻⁶/K to the mean coefficient. For the middle third (119 cm⁻¹, 41% on Sr) those are 1.90 and 6.9, and for the highest (174 cm⁻¹, 67% on As) 1.79 and 6.3.", "If the cell were held, the thermal pressure would grow by 1.38 across c and 3.51 along c, in MPa/K. The compliances that turn that into strain, at the volume of 0 K, are S₁₁ + S₁₂ = 12.0, S₁₃ = −4.10 and S₃₃ = 16.4 per TPa.", "Zero-point motion changes the static crystal's volume by +0.48%, and warming to 300 K by a further +1.15%. That takes the bulk modulus from the static crystal's 41.8 GPa to 41.4. The heat capacity at 300 K is 24.2 J/(K·mol of atoms) at constant volume, and 24.8 at constant pressure."], "on_the_method": {"caveats": ["The phonons are on a dense mesh, with the crystal pulled and pushed a little. The axes are those of its cell in P6_3/mmc, with a = 4.31 and c = 18.23 Å. The values along them are very unsure: the length of our pulls alone can part two equivalent directions by 10 × 10⁻⁶/K, as it did when hcp Zr was treated as orthorhombic. It leaves out electrons, spins, defects, melting and other changes of phase, and any anharmonicity beyond the modes' shift with strain."]}}, "run_times": {"this_calculation": ["The learned potential PET-OMat, relaxation (10 atoms): 8 s on 4 vCPUs (Intel Xeon).", "The learned potential PET-OMat, relaxation, and quasi-harmonic phonons in supercells (10-atom unit cell): 82 s on 4 vCPUs (Intel Xeon).", "Together these used 6.0 vCPU-minutes."]}}